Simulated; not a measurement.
{"material": "amorphous SiO₂/largely crystalline HfO₂ with an oxide layer of 50% Lu and 50% Sr", "family": "dipole layers between amorphous silica and largely crystalline hafnia", "design": {"dopant": "Sr", "codopant": "Lu", "share": 50}, "added_cations_1e14_per_cm2": {"Lu": 3.63, "Sr": 3.63}, "method": "Learned potentials made this structure. NEP89 quenched the two films, and PET-MAD relaxed them, and then, with every mass set to 25 u, melted the middle of the stack at 5000 K, held it at 3200 K for 4.5 ps, cooled it to 1400 K in 9 ps and then to 100 K, and relaxed it. r²SCAN at 500 eV (PAW, Γ point, dipole correction) then relaxed it for up to 12 steps, towards 0.12 eV/Å. Atoms tagged 0 stayed where the potentials put them, and those tagged 2 moved as one body. The undoped stacks' and crystalline oxides' values were calculated beforehand in the DFT code, with the same PAW files. A threshold shift is the vacuum step of a blank, which is the same stack with a layer of HfO₂, less this stack's.", "check_against_measurements": "This method missed its check: for six elements, differences between mean shifts were 0.32 V off, where 0.25 was allowed and predicting no change gives 0.44. That supports a large change's direction, and not its size. The other quantities are unchecked. No measured shift was compared for Lu. Measured with Sr alone, in other stacks: the most negative of five caps of unknown dose (Kirsch et al., Applied Physics Letters, 2008), whose shifts were 0.25 to 0.6 V in size (Sivasubramani et al., VLSI Symposium 2007).", "limits": "There is no silicon channel, gate metal or fixed charge, and the layer was put at the interface by hand. The potentials have no explicit long-range electrostatics. PET-MAD's energies favour large dipoles more than r²SCAN's do, so it probably exaggerates differences between layers. The slab's free faces can set its gap. The melt's height is fixed by an assumed volume for each oxide, which the added thickness mostly repeats.", "note": "This is one small glass. Its step scatters from glass to glass by 0.6 to 1.2 V, depending on the layer, so only the mean of many is a prediction. A state's shares are as the DFT code divides it among the atoms, and another division would give other shares.", "zero_of_the_shifts": "The blank only adds HfO₂ to HfO₂, which should shift nothing, yet its vacuum step lies 0.26 ± 0.05 V from that of the stack with no layer, for an unknown cause. So the zero of these shifts is unsure by about that much, and those from the blank were mostly more negative than the measured ones.", "threshold_shift_of_all_cells_V": {"mean": -0.801, "standard_error": 0.08, "cells": 128, "mean_from_the_stack_with_no_layer": -0.537}, "r2SCAN": {"vacuum_step_hafnia_less_silica_eV": -0.245, "slab_gap_eV": 3.916, "highest_filled_state_shares": {"O": 0.91, "Si": 0.0, "Hf": 0.01, "Lu": 0.05, "Sr": 0.02}, "lowest_empty_state_shares": {"O": 0.68, "Si": 0.14, "Hf": 0.05, "Lu": 0.03, "Sr": 0.11}, "threshold_shift_V": -1.65, "largest_force_left_eV_per_angstrom": 0.104, "dopants": {"Lu": {"effective_coordination_number": 5.35, "oxygen_bond_angstrom": 2.202, "share_of_its_oxygens_on_Si": 0.56, "share_of_its_oxygens_on_Hf": 0.5}, "Sr": {"effective_coordination_number": 4.43, "oxygen_bond_angstrom": 2.505, "share_of_its_oxygens_on_Si": 0.56, "share_of_its_oxygens_on_Hf": 0.5}}, "Si_O_Si_bridges": 42, "oxygens_on_one_Si": 12, "O_O_bonds": 0}, "structure_from_the_learned_potentials": {"cell_angstrom": [10.5, 10.5, 29.0], "elements": "O O O O Si Si O Si Si Si Si O O Si O O O O Si O O O Si O O O Si Si O Si Si Si Si O O O O Si O O O Si O Si O O O O Si O O O O O O Si Si O Si O O O O O Si O O O O Si O O Hf O O O O O O O O O O O O O O Hf O Hf O Hf O O Hf O O O O O Hf Hf O Hf O O O O O Hf O Hf Hf Hf O Hf O Hf O Hf O O O O O O Hf Hf Hf O Hf O O O Hf Hf Hf O O O O Hf Hf O O O Lu O O Sr O Lu Sr Sr O Lu O O Sr Lu O O", "tags": "111001101011111101001001001001000101011101111011100000110100111010100101112111121122211222112212121121212222222112221212121211122212112121121112111111111111111111", "positions_angstrom": [[1.76, 3.286, 10.588], [8.668, 9.089, 14.162], [3.505, 2.148, 12.281], [1.158, 9.436, 7.293], [10.282, 9.322, 8.099], [6.337, 5.532, 12.486], [9.773, 1.443, 14.498], [3.871, 9.848, 6.607], [2.292, 3.198, 12.111], [7.702, 5.45, 6.558], [4.204, 0.074, 9.457], [3.944, 6.588, 10.869], [1.015, 5.822, 10.978], [5.64, 8.074, 16.394], [3.462, 10.481, 10.905], [6.402, 3.895, 12.313], [6.388, 6.367, 6.359], [10.195, 0.766, 11.82], [8.786, 3.986, 8.952], [4.925, 8.612, 6.437], [10.301, 4.43, 9.157], [4.45, 1.598, 8.928], [5.206, 7.167, 7.12], [8.008, 9.894, 11.157], [5.641, 7.363, 8.685], [8.546, 9.056, 5.519], [3.457, 6.141, 12.393], [4.771, 2.083, 7.415], [7.656, 3.997, 5.824], [1.224, 4.691, 9.907], [1.164, 9.407, 5.681], [3.706, 4.853, 8.015], [9.131, 0.048, 5.922], [4.896, 4.91, 9.146], [3.899, 6.18, 7.08], [8.186, 3.989, 10.434], [9.299, 10.493, 7.552], [7.54, 3.042, 11.564], [3.433, 0.041, 13.796], [2.663, 7.241, 13.167], [9.624, 7.906, 7.638], [9.654, 9.899, 11.146], [10.109, 6.948, 14.08], [6.607, 0.21, 10.998], [5.746, 10.07, 9.793], [0.422, 7.996, 5.273], [0.949, 2.804, 13.02], [6.48, 6.184, 10.962], [5.236, 6.316, 9.903], [3.931, 3.467, 7.184], [6.352, 2.299, 7.283], [4.395, 0.877, 6.372], [0.125, 0.099, 5.216], [2.744, 9.601, 5.422], [0.805, 9.336, 14.393], [10.082, 1.902, 12.994], [9.46, 7.758, 6.003], [10.127, 8.641, 12.048], [7.792, 2.586, 6.63], [8.871, 6.288, 5.783], [4.933, 5.893, 13.178], [7.045, 1.753, 10.757], [7.592, 6.06, 13.3], [8.246, 1.367, 5.64], [3.946, 0.57, 12.401], [8.867, 2.793, 7.841], [2.855, 4.62, 12.626], [2.251, 5.004, 8.714], [7.91, 5.144, 8.164], [10.11, 8.538, 13.716], [3.472, 9.816, 8.195], [10.296, 9.551, 9.7], [2.024, 2.447, 18.314], [3.145, 7.672, 18.269], [1.523, 9.428, 23.782], [5.514, 8.351, 17.971], [0.642, 7.714, 18.041], [8.713, 5.791, 16.438], [5.769, 6.042, 19.413], [6.765, 5.93, 23.784], [3.234, 9.467, 20.115], [3.357, 4.172, 18.047], [1.837, 7.678, 21.965], [9.58, 9.433, 23.732], [9.577, 5.937, 23.739], [5.982, 0.718, 18.1], [0.798, 4.154, 17.938], [5.618, 0.68, 23.353], [4.368, 4.188, 21.772], [8.21, 5.934, 22.262], [5.807, 9.472, 20.044], [4.58, 7.699, 19.69], [4.367, 0.68, 21.767], [7.093, 4.182, 21.969], [7.485, 5.682, 18.064], [7.092, 0.682, 21.968], [3.27, 5.884, 20.085], [4.323, 5.94, 23.73], [8.493, 5.81, 19.972], [0.68, 0.684, 17.971], [5.622, 4.182, 23.356], [4.633, 0.695, 19.699], [7.092, 7.682, 21.971], [4.662, 4.261, 19.596], [1.841, 0.68, 21.965], [9.62, 0.682, 21.778], [9.579, 2.432, 23.733], [6.766, 9.432, 23.784], [1.838, 4.184, 21.959], [2.955, 9.43, 22.248], [4.324, 9.433, 23.722], [9.866, 0.677, 19.64], [1.939, 9.371, 18.463], [0.375, 0.68, 23.36], [9.619, 4.184, 21.78], [5.617, 7.681, 23.357], [8.474, 2.342, 20.156], [0.376, 4.181, 23.36], [8.208, 7.716, 18.278], [0.373, 7.679, 23.363], [0.455, 9.437, 19.88], [1.522, 5.927, 23.783], [8.485, 9.495, 20.115], [1.522, 2.434, 23.776], [5.435, 1.906, 15.474], [3.231, 2.467, 20.054], [7.199, 2.37, 18.555], [2.958, 5.932, 22.251], [8.208, 9.432, 22.261], [4.325, 2.433, 23.721], [9.954, 4.157, 19.64], [6.766, 2.432, 23.78], [6.09, 4.026, 17.899], [3.313, 0.691, 18.172], [8.21, 2.432, 22.259], [9.797, 7.651, 19.597], [2.957, 2.433, 22.246], [5.764, 2.488, 19.957], [0.536, 2.403, 19.805], [9.62, 7.679, 21.778], [0.508, 5.918, 19.79], [1.958, 5.977, 18.272], [7.184, 9.52, 18.511], [4.367, 7.68, 21.769], [4.439, 8.632, 15.523], [6.967, 9.017, 16.135], [0.749, 0.546, 15.824], [2.183, 9.63, 16.457], [2.221, 2.054, 16.165], [0.191, 4.802, 15.538], [8.583, 3.898, 18.168], [3.93, 0.547, 15.922], [4.626, 4.156, 15.856], [7.276, 0.54, 14.717], [5.647, 0.312, 12.339], [8.024, 7.185, 15.089], [6.118, 6.516, 16.224], [2.108, 6.082, 16.203], [9.367, 6.359, 11.518], [2.425, 7.936, 15.117], [8.48, 0.689, 18.081], [8.722, 2.755, 12.631]]}, "structure_after_r2SCAN": {"cell_angstrom": [10.5, 10.5, 29.0], "elements": "O O O O Si Si O Si Si Si Si O O Si O O O O Si O O O Si O O O Si Si O Si Si Si Si O O O O Si O O O Si O Si O O O O Si O O O O O O Si Si O Si O O O O O Si O O O O Si O O Hf O O O O O O O O O O O O O O Hf O Hf O Hf O O Hf O O O O O Hf Hf O Hf O O O O O Hf O Hf Hf Hf O Hf O Hf O Hf O O O O O O Hf Hf Hf O Hf O O O Hf Hf Hf O O O O Hf Hf O O O Lu O O Sr O Lu Sr Sr O Lu O O Sr Lu O O", "tags": "111001101011111101001001001001000101011101111011100000110100111010100101112111121122211222112212121121212222222112221212121211122212112121121112111111111111111111", "positions_angstrom": [[1.826, 3.168, 10.475], [8.922, 8.952, 14.178], [3.598, 2.051, 12.196], [1.158, 9.436, 7.293], [10.282, 9.322, 8.099], [6.389, 5.48, 12.45], [10.028, 1.368, 14.449], [3.871, 9.848, 6.607], [2.396, 3.097, 11.99], [7.702, 5.45, 6.558], [4.223, 0.062, 9.454], [3.976, 6.557, 10.803], [1.087, 5.664, 11.045], [5.793, 7.764, 16.194], [3.467, 10.398, 10.884], [6.46, 3.834, 12.336], [6.388, 6.367, 6.359], [10.2, 0.68, 11.79], [8.786, 3.986, 8.952], [4.925, 8.612, 6.437], [10.292, 4.44, 9.189], [4.45, 1.598, 8.928], [5.206, 7.167, 7.12], [8.019, 9.748, 11.145], [5.641, 7.363, 8.685], [8.546, 9.056, 5.519], [3.507, 6.05, 12.305], [4.771, 2.083, 7.415], [7.656, 3.997, 5.824], [1.256, 4.606, 9.902], [1.164, 9.407, 5.681], [3.706, 4.853, 8.015], [9.131, 0.048, 5.922], [4.928, 4.885, 9.104], [3.899, 6.18, 7.08], [8.166, 3.892, 10.415], [9.299, 10.493, 7.552], [7.598, 2.965, 11.61], [3.412, 0.032, 13.807], [2.669, 7.112, 13.068], [9.624, 7.906, 7.638], [9.661, 9.799, 11.14], [10.24, 6.746, 13.928], [6.624, 0.091, 11.026], [5.778, 10.075, 9.748], [0.422, 7.996, 5.273], [1.054, 2.736, 12.908], [6.524, 6.106, 10.912], [5.277, 6.282, 9.875], [3.931, 3.467, 7.184], [6.352, 2.299, 7.283], [4.395, 0.877, 6.372], [0.125, 0.099, 5.216], [2.744, 9.601, 5.422], [1.048, 9.083, 14.238], [10.182, 1.843, 12.93], [9.46, 7.758, 6.003], [10.193, 8.518, 11.966], [7.792, 2.586, 6.63], [8.871, 6.288, 5.783], [4.978, 5.852, 13.103], [7.115, 1.632, 10.885], [7.662, 6.014, 13.222], [8.246, 1.367, 5.64], [3.975, 0.461, 12.387], [8.867, 2.793, 7.841], [2.993, 4.499, 12.496], [2.251, 5.004, 8.714], [7.91, 5.144, 8.164], [10.298, 8.345, 13.623], [3.472, 9.816, 8.195], [10.311, 9.529, 9.686], [2.213, 2.161, 18.126], [3.28, 7.351, 18.023], [1.712, 9.114, 23.546], [5.606, 8.08, 17.758], [0.792, 7.42, 17.784], [8.902, 5.456, 16.252], [5.937, 5.746, 19.195], [6.955, 5.616, 23.549], [3.408, 9.134, 19.884], [3.508, 3.901, 17.876], [2.027, 7.364, 21.73], [9.77, 9.119, 23.497], [9.766, 5.624, 23.504], [6.081, 0.382, 17.822], [0.942, 3.833, 17.723], [5.807, 0.367, 23.118], [4.557, 3.874, 21.536], [8.399, 5.62, 22.027], [5.989, 9.16, 19.838], [4.724, 7.378, 19.461], [4.557, 0.367, 21.532], [7.283, 3.869, 21.734], [7.637, 5.349, 17.838], [7.282, 0.368, 21.733], [3.445, 5.588, 19.864], [4.513, 5.626, 23.495], [8.668, 5.5, 19.724], [0.835, 0.442, 17.643], [5.811, 3.868, 23.121], [4.807, 0.366, 19.496], [7.281, 7.368, 21.736], [4.84, 3.958, 19.39], [2.03, 0.367, 21.729], [9.809, 0.368, 21.543], [9.769, 2.118, 23.498], [6.956, 9.118, 23.549], [2.027, 3.87, 21.724], [3.145, 9.116, 22.013], [4.514, 9.119, 23.486], [10.03, 0.386, 19.356], [2.11, 9.077, 18.238], [0.564, 0.366, 23.124], [9.808, 3.87, 21.544], [5.807, 7.367, 23.122], [8.64, 2.007, 19.904], [0.565, 3.867, 23.125], [8.358, 7.401, 18.026], [0.562, 7.365, 23.128], [0.621, 9.167, 19.62], [1.711, 5.613, 23.548], [8.667, 9.188, 19.858], [1.712, 2.12, 23.541], [5.739, 1.655, 15.32], [3.416, 2.181, 19.841], [7.33, 2.062, 18.324], [3.148, 5.618, 22.016], [8.397, 9.118, 22.026], [4.514, 2.119, 23.486], [10.11, 3.84, 19.405], [6.956, 2.118, 23.545], [6.22, 3.719, 17.694], [3.449, 0.383, 18.03], [8.399, 2.118, 22.024], [9.961, 7.351, 19.346], [3.146, 2.119, 22.011], [5.935, 2.156, 19.736], [0.705, 2.083, 19.59], [9.81, 7.365, 21.543], [0.669, 5.615, 19.557], [2.124, 5.647, 18.074], [7.331, 9.191, 18.296], [4.556, 7.366, 21.534], [4.63, 8.31, 15.27], [7.107, 8.744, 16.003], [1.236, 0.384, 15.469], [2.471, 9.383, 16.28], [2.665, 1.878, 16.025], [0.351, 4.474, 15.337], [8.72, 3.558, 17.945], [4.323, 0.251, 15.894], [4.661, 3.808, 15.644], [7.77, 0.397, 15.075], [5.627, 0.119, 12.32], [8.256, 6.99, 15.037], [6.309, 6.225, 16.061], [2.299, 5.692, 16.003], [9.427, 6.24, 11.472], [2.576, 7.624, 15.071], [8.589, 0.377, 17.792], [8.85, 2.754, 12.627]]}, "run_times": ["melt and quench of 2 cells with the learned potential PET-MAD, 64 runs (162 atoms): 1,963 to 6,374 s each on 4 vCPUs (AMD EPYC, Intel Xeon).", "r²SCAN relaxation, 128 runs (162 atoms): 132 to 959 s each on 16 vCPUs (AMD EPYC, Intel Xeon).", "HSE06 single point, 4 runs (162 atoms): 443 to 1,154 s each on 16 vCPUs (AMD EPYC, Intel Xeon)."]}